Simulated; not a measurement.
{"formula": "Pd8Cu3Au8", "space_group": "P-1", "property": "Mössbauer parameters", "of": {"nucleus": "197Au"}, "method": {"name": "r²SCAN", "program": "dft", "known_error": "Those of linear gold(I) were 11 to 38% too small, and those of square-planar gold(III) up to 1.9 mm/s off, most of all where the measured one is near zero."}, "notes": ["Spin–orbit coupling is left out, which can move the gradients at and beside Au. In our tests it moved some heavy elements' by next to nothing, and Bi's in Bi₂Se₃ by over half.", "Where the asymmetry is near 1, the signs and Vzz's axis say little."], "caution": "Some of these results are doubtful; see the notes after them.", "structure": {"cell": {"a": 6.151, "b": 6.308, "c": 8.47, "alpha": 107.34, "beta": 95.05, "gamma": 106.83}, "sites": [["Pd", "2i", 0.2033, 0.6874, 0.0523], ["Pd", "2i", 0.3168, 0.5246, 0.581], ["Pd", "2i", 0.36, 0.9534, 0.8462], ["Pd", "2i", 0.4796, 0.7879, 0.3643], ["Cu", "1a", 0, 0, 0], ["Cu", "2i", 0.1598, 0.2647, 0.7922], ["Au", "2i", 0.0493, 0.4248, 0.2589], ["Au", "2i", 0.108, 0.8444, 0.5268], ["Au", "2i", 0.2606, 0.0984, 0.3084], ["Au", "2i", 0.42, 0.3657, 0.0997]], "relaxed_in": "r²SCAN", "starting_structure": "a calculated one from the Alexandria database"}, "values": {"sites": {"Au1": {"isomer_shift_mm_per_s": null, "quadrupole_splitting_mm_per_s": 0.45, "Vzz_1e21_V_per_m2": 4.27, "asymmetry": 0.02, "Vzz_axis": "at 85° to its shortest bond (to Pd)"}, "Au2": {"isomer_shift_mm_per_s": null, "quadrupole_splitting_mm_per_s": 0.32, "Vzz_1e21_V_per_m2": 2.79, "asymmetry": 0.73, "Vzz_axis": "at 76° to its shortest bond (to Pd)"}, "Au3": {"isomer_shift_mm_per_s": null, "quadrupole_splitting_mm_per_s": 0.45, "Vzz_1e21_V_per_m2": 3.73, "asymmetry": 0.96, "Vzz_axis": "at 34° to its shortest bond (to Cu)"}, "Au4": {"isomer_shift_mm_per_s": null, "quadrupole_splitting_mm_per_s": 0.62, "Vzz_1e21_V_per_m2": 5.27, "asymmetry": 0.83, "Vzz_axis": "at 46° to its shortest bond (to Cu)"}}}, "ground_state": {"method": "r²SCAN", "program": "dft", "energy_above_hull_meV_per_atom": 32, "magnetic_order": "none"}, "notes_on_the_results": {"notes": ["The parameters are for atoms at rest. Velocities are for the γ ray of 77.3 keV. The splitting has the sign of eQVzz, for the ground level's tabulated quadrupole moment Q of +547 mb (Stone, IAEA, INDC(NDS)-0833, 2021). A site's number counts its element's sites in the structure's order.", "At Au1 the isomer shift comes out as +0.78 mm/s.", "At Au1, a coarser mesh of k-points changes the quadrupole splitting by 0.03 mm/s.", "At Au2 the isomer shift comes out as +0.43 mm/s.", "At Au2, a coarser mesh of k-points changes the quadrupole splitting by 0.02 mm/s.", "At Au3 the isomer shift comes out as +0.56 mm/s.", "At Au3, a coarser mesh of k-points changes the quadrupole splitting by 0.02 mm/s.", "At Au4 the isomer shift comes out as +0.63 mm/s.", "By Löwdin's projections in the DFT code, Au1's d orbitals hold 9.74 electrons, and dxy + dx²−y² − (dxz + dyz)/2 − dz² is −0.01, with z along the axis of Vzz; Au3's d orbitals hold 9.74 electrons, and dxy + dx²−y² − (dxz + dyz)/2 − dz² is −0.01, with z along the axis of Vzz; Au4's d orbitals hold 9.74 electrons, and dxy + dx²−y² − (dxz + dyz)/2 − dz² is −0.01, with z along the axis of Vzz. These counts move charge from anions to cations, so they compare only between sites with like neighbours, and to about 0.03 electron. A positive imbalance makes Vzz more positive, but uneven p orbitals, which aren't counted, often outweigh it.", "The isomer shift is against a source in Pt, from the density at the nucleus by a straight line that is fitted to the measured shifts of 12 sites. It misses those by nearly a fifth of their range, so the shift isn't given as a value."]}, "run_times": {"this_property": ["r²SCAN single point with electric field gradients (19 atoms, 720 k-points): 4.0 min on 16 vCPUs (Intel Xeon).", "r²SCAN single point with electric field gradients on a coarser k-mesh as a check (19 atoms, 336 k-points): 1.7 min on 16 vCPUs (Intel Xeon).", "r²SCAN single point (19 atoms, 336 k-points): 2.3 min on 16 vCPUs (Intel Xeon).", "Together these used 2.1 vCPU-hours."]}}